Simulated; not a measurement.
{"formula": "Ag2In2TeSe3", "space_group": "C2", "property": "point defect", "of": {"defect": "interstitial H"}, "method": {"name": "r²SCAN+rVV10 supercell at one k-point, searched from several starting structures in PBEsol, corrected for its size, and set against HSE06's band edges", "program": "VASP 6.6.1, with our DFT code for the band edges and the permittivity, and pydefect 0.10.1 for the correction", "known_error": "Hydrogen's levels were 0.07 eV from measured ones on average in eight semiconductors; formation energies were 0.5 eV off for Schottky and Frenkel pairs, nearly all in halides, and a like calculation of neutral oxygen vacancies was 0.8 eV off."}, "notes": ["H₂ is taken as no richer than at 1000 K and 1 bar, and all else is at 0 K.", "Only its likeliest places were calculated, so a lower one may have been missed. Only the nearest neighbours are listed, so longer bonds may be left out.", "The remaining notes are on the crystal's structure and ground state.", "r²SCAN+rVV10 puts Cu's and Ag's filled d levels too high, so such a compound's gap is typically 0.6 to 1.1 eV too narrow, and can close."], "caution": "Some of these results are doubtful; see the notes after them.", "structure": {"cell": {"a": 13.485, "b": 6.165, "c": 6.248, "beta": 116.81}, "sites": [["Ag", "4c", 0.1331, 0, 0.8679], ["In", "4c", 0.1272, 0.5196, 0.3848], ["Te", "2a", 0, 0.2526, 0], ["Se", "2b", 0, 0.7603, 0.5], ["Se", "4c", 0.2507, 0.2659, 0.7412]], "relaxed_in": "r²SCAN+rVV10", "starting_structure": "a calculated one from the Open Quantum Materials Database"}, "values": {"host_band_gap_eV": 0.93, "stable_charges": [1, 0], "transition_levels": [{"charges": "+1/0", "above_valence_band_eV": 0.92, "below_conduction_band_eV": 0.01, "kind": "shallow donor"}], "formation_energy_with_fermi_level_at_valence_band_top_eV": {"+1": 0.85, "0": 1.76, "-1": 2.8}, "formation_energy_with_fermi_level_in_mid_gap_eV": 1.31, "growth_for_these_energies": {"favours_the_defect": "most", "chemical_potentials_from_elements_at_0_K_eV": {"H": -0.71}, "in_equilibrium_with": ["H₂ gas at 1000 K and 1 bar"]}}, "ground_state": {"method": "r²SCAN+rVV10", "program": "our DFT code", "energy_above_hull_meV_per_atom": 8, "magnetic_order": "none"}, "notes_on_the_results": {"notes": ["Charges from +1 to −1 were calculated, in a supercell of 48 atoms whose images lie 11.5 Å apart. There, at one mean-value k-point, away from Γ, VASP relaxed 14 defect structures with PBEsol, and then, with r²SCAN+rVV10, the best at each charge that the defect held. A relaxation stops, often at its first step in the second functional, once it is predicted to gain under 4 meV more in the first or 8 meV in the second, and that gain is counted. One that runs out of steps may have up to 50 meV left. The size correction (after Kumagai and Oba) uses a static permittivity of 10.2 to 10.9 by axis, from our DFT code's perturbation theory with r²SCAN. That functional gives this crystal a direct gap of only 0.44 eV, so the permittivity is a rough one, from a coarse k-mesh that avoids the points of high symmetry.", "Aligned by the mean electrostatic potential, HSE06's valence-band top lies 0.32 eV below r²SCAN+rVV10's, and its conduction-band bottom 0.22 eV above r²SCAN+rVV10's, whose gap is 0.39 eV with the supercell's settings. These values leave out spin–orbit coupling, which narrows the ground state's gap by 0.08 eV. Unless it is said below, a deep level stays put while those edges move, so its depth changes by that edge's shift.", "The level (+1/0) is shallow: no deeper state of its electron was found by a search that began in PBEsol, and a hydrogen-like model with a calculated band mass of 0.09 free-electron masses binds it by roughly 0.011 eV. No negative state was found to be stable in the gap (though the crossing (+1/−1) lies only 0.05 eV inside the conduction band).", "At a charge of +1, it has 1 Se at 1.55 Å.", "At a charge of −1 it or the atoms near it can rearrange, but the best such structure that was found misses being stable by 0.11 eV where it comes nearest: it has 1 In at 1.85 Å and 1 Ag at 2.03 Å."]}, "run_times": {"this_property": ["Our DFT code, r²SCAN single point, 2 runs (8 atoms): 10 s (36 k-points) and 22 s (180 k-points) on 4 vCPUs (AMD EPYC).", "Our DFT code, r²SCAN single point with band energies (8 atoms, 96 k-points, bands at 180 k-points): 14 s on 16 vCPUs (AMD EPYC).", "Our DFT code, r²SCAN single point with band energies, 3 runs (8 atoms, 96 k-points): from 13 s (bands at 6 k-points) to 16 s (bands at 15 k-points) on 4 vCPUs (AMD EPYC), summing to 43 s.", "Our DFT code, HSE06 single point with band energies (8 atoms, 75 k-points, bands at 1 k-point): 2.5 min on 16 vCPUs (AMD EPYC).", "Our DFT code, HSE06 single point (8 atoms, 75 k-points): 1.9 min on 16 vCPUs (AMD EPYC).", "Our DFT code, r²SCAN single point with band energies (8 atoms, 75 k-points, bands at 4 k-points): 13 s on 4 vCPUs (AMD EPYC).", "Our DFT code, r²SCAN DFPT permittivity and Born charges with their ground state (8 atoms, 32 k-points): 1.9 min on 16 vCPUs (AMD EPYC).", "Our DFT code, r²SCAN DFPT Γ-point phonons with their ground state (8 atoms, 32 k-points): 12 min on 16 vCPUs (AMD EPYC).", "pydefect, finite-size charge corrections, 16 runs: 2 to 3 s each on 4 vCPUs, summing to 35 s.", "Its runs, timed or not, include those on the perfect crystal, and any on an element, but not those behind its hull of competing phases."]}}